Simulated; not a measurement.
{"material": "amorphous Al₈₃Nb₁₇ oxide", "family": "optical oxide films and glasses", "design": {"base": "Al", "second": "Nb", "second_percent": 17, "third": null, "third_percent": 0, "fourth": null, "fourth_percent": 0}, "nominal_atomic_percent": {"Al": 31.09, "Nb": 6.37, "O": 62.55}, "method": "The learned potential PET-MAD-S 1.6 cooled 6 melts of about 100 atoms (starting temperature 2800 to 3300 K) at 62 to 72 K/ps, with its pressure corrected to DFT's, to 45% of their starting temperature, and then to 300 K in a few ps. r²SCAN+rVV10 then relaxed each glass's atoms and volume at 0 K. Springs kept the hot anions from pairing. So fast a quench leaves more disorder than a real glass has, and the composition may really crystallise or unmix. VASP then calculated the cells in r²SCAN+rVV10 at one k-point, without spin. A cell counts as relaxed if no force is over 0.15 eV/Å. A learned potential proposes how the ions follow a strain or a field, and directions in which it slides are pinned. That can leave one cell's modulus a fifth too high. The moduli are Voigt's averages, an upper bound. Neighbours are counted within 1.32 times the cation's usual distance to its three nearest anions, and their means are over the cations. The mean bond length averages each kind of bond's median. The formation energy is from the elements' crystals and molecules, whose runs had their own cutoff and k-meshes, with no correction. The electrons' responses are plain r²SCAN's. The spectrum is of independent electrons on a finer mesh, with the empty bands raised by HSE06's shift. Tauc's line is fitted where α is 30,000 to 200,000 per cm, and no gap is given where it ends well below the cells' lowest transitions. The index is at 633 nm, from ε∞ in a finite field, with that spectrum's dispersion.", "check_against_measurements": {"summary": "Against measurements on dense films and bulk glasses of oxides and oxynitrides, this method's mean error, and its root-mean-square error in a change, were: density 1% low and 5% (45 cases); Young's modulus 18% low and 21% (29 cases); index 1% high and 3% (34 cases); dielectric constant κ 3% low and 37% (76 cases); Tauc gap 13% low and 23% (31 cases, and 1 with no value). Over amorphous materials of all sorts, they were 1% high and 2% for 50 bond lengths, and 1% high and 13% for 53 coordination numbers. No formation energy or thermal conductivity was compared.", "properties": {"density": {"bar": "met", "least_change_taken_as_resolved": "12%"}, "Young's modulus": {"bar": "missed, with an error in a change of 21% (23% among films), against a bar of 11% and 64% for predicting no change", "least_change_taken_as_resolved": "26%"}, "refractive index": {"bar": "missed, with an error in a change of 4.1% among films, against a bar of 3.5% and 19% for predicting no change", "least_change_taken_as_resolved": "7%"}, "dielectric constant κ": {"bar": "missed, with an error in a change of 37% (45% among films), against a bar of 15% and 90% for predicting no change", "least_change_taken_as_resolved": "57%"}, "Tauc gap": {"bar": "missed, with an error in a change of 23%, against a bar of 9% and 39% for predicting no change", "least_change_taken_as_resolved": "26%"}, "mean bond length": {"bar": "missed, with an error in a change of 2.7% among films, against a bar of 2% and 22% for predicting no change", "least_change_taken_as_resolved": "4%"}, "mean coordination number": {"bar": "missed, with an error in a change of 13% (15% among films), against a bar of 10% and 69% for predicting no change", "least_change_taken_as_resolved": "17%"}}}, "density_g_per_cm3": {"mean": 3.626, "standard_error": 0.039, "cells": 6}, "youngs_modulus_gpa": {"mean": 147.989, "standard_error": 4.679, "cells": 6}, "refractive_index": {"mean": 1.819, "standard_error": 0.009, "cells": 4}, "static_dielectric_constant": {"mean": 11.16, "standard_error": 0.587, "cells": 4}, "tauc_gap_ev": {"mean": 4.732, "standard_error": 0.105, "cells": 4}, "mean_coordination": {"mean": 4.871, "standard_error": 0.046, "cells": 6}, "mean_bond_length_angstrom": {"mean": 1.852, "standard_error": 0.003, "cells": 6}, "formation_energy_ev_per_atom": {"mean": -3.14, "standard_error": 0.005, "cells": 6}, "reuss_lower_bound_on_youngs_modulus_gpa": 138.379, "neighbours": {"Al": {"O": {"number": 4.688, "median_distance_angstrom": 1.816}}, "Nb": {"O": {"number": 5.763, "median_distance_angstrom": 1.993}}, "O": {"Al": {"number": 2.332, "median_distance_angstrom": 1.816}, "Nb": {"number": 0.586, "median_distance_angstrom": 1.993}}}, "spectrum": {"note": "Near and below the gap it includes the defect states that so fast a quench leaves.", "photon_energy_ev": [3.7, 4.2, 4.7, 5.2, 5.7, 6.2, 6.7, 7.2, 7.7], "epsilon_2": [0.0, 0.001, 0.034, 0.301, 1.093, 1.659, 2.171, 1.957, 1.908]}, "notes_on_the_results": {"remarks": ["HSE06's highest filled and lowest empty levels at Γ, which may be a defect's, lie 4.88, 4.51, 4.29, 4.18 eV apart in the cells. It puts the six levels on each side of the gap 1.19 eV further apart, on average, than r²SCAN does.", "Tauc's line is fitted to the cells' mean r²SCAN spectrum of independent electrons, raised by that much, where α is 30,000 to 200,000 cm⁻¹. α first reaches 10,000 cm⁻¹ at 4.85 eV and 100,000 cm⁻¹ at 5.60 eV.", "The cells' own indices are 1.823, 1.831, 1.794, 1.830, and those cells' mean density is 3.659 g/cm³."]}, "run_times": ["melt and quench on the learned potential PET-MAD-S 1.6 (with VASP's single points, to correct its pressure), 6 runs (96 to 102 atoms): 7,277 to 11,031 s each on 4 vCPUs (AMD EPYC).", "r²SCAN+rVV10 relaxation in VASP, 6 runs (96 to 102 atoms): 221 to 695 s each on 16 vCPUs (AMD EPYC, Intel Xeon).", "r²SCAN response to a field in VASP, 4 runs (96 to 102 atoms): 543 to 1,740 s each on 16 vCPUs (AMD EPYC, Intel Xeon).", "r²SCAN+rVV10 force constants in VASP, 4 runs (96 to 102 atoms): 363 to 715 s each on 16 vCPUs (AMD EPYC, Intel Xeon).", "r²SCAN+rVV10 elastic constants in VASP, 6 runs (96 to 102 atoms): 604 to 994 s each on 16 vCPUs (AMD EPYC, Intel Xeon).", "HSE06 levels in VASP, 4 runs (96 to 102 atoms): 122 to 198 s each on 16 vCPUs (AMD EPYC, Intel Xeon).", "r²SCAN optical spectrum in VASP, 4 runs (96 to 102 atoms): 455 to 905 s each on 16 vCPUs (AMD EPYC)."]}